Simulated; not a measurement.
{"property": "capture of carriers at a defect's level", "host": "orthorhombic Si₂N₂O", "formula": "Si2N2O", "space_group": "Cmc2_1", "defect": "P on a site of Si", "symbol": "P_Si", "level": "(0/-1)", "series": ["Capture at the levels of P_Si in orthorhombic Si₂N₂O", "Capture at the (0/-1) level of P_Si in orthorhombic Si₂N₂O, alone and with a neighbouring defect", "Capture at the (0/-1) level of defects on a site of Si in orthorhombic Si₂N₂O", "Capture at the (0/-1) level of P on a cation's site, in several hosts"], "method": "Every value is calculated by DFT, and not measured, in our plane-wave PAW DFT code. Each is under its method's name: the screened hybrid HSE06; DD-r²SCAN, which is r²SCAN with a share of 1/ε∞ = 0.311 of unscreened exact exchange; the middle-range hybrid HISS; or plain r²SCAN, whose gap is too narrow. The cell has 160 sites, on r²SCAN's lattice, with one mean-value k-point and smooth cutoffs centred on 510 eV (HSE06 and HISS) and 540 eV (DD-r²SCAN and r²SCAN). Each charge's start came from a search of many sites, shapes and spins in r²SCAN and HSE06, on an earlier build. HSE06 relaxed those starts. To find two states that a downhill path joins, one charge's structure is then given the other charge and relaxed. Each method relaxed both states at those spins, and followed each along the line through the minima, with closed shells kept unpolarised. Lower electronic states were searched for at both minima's structures, and not at the other points. The points take a looser SCF tolerance than the default, which moved a test's energy by under 0.2 meV. Where the carrier leaves its orbital on the defect, the difference of the two curves is extended as a straight line. Levels have Kumagai and Oba's correction (Phys. Rev. B 89, 195205), and count from that method's own band edges. The ions beyond the cell are added, as a second vibration that a point charge displaces, to the relaxation energies, Huang–Rhys factors, light, barriers and cross-sections. Cross-sections follow Alkauskas, Yan and Van de Walle (Phys. Rev. B 90, 075202), on each method's anharmonic curves. All take HSE06's electron–phonon coupling with the bands within 26 meV of the edge, uncorrected for the cell's charge, and a point charge's Sommerfeld factor at HSE06's harmonic mean mass. That analysis is by our own code. There is no spin–orbit coupling, dispersion term, vibrational entropy or narrowing of the gap by vibrations.", "lab_check": {"result": "This kind missed most of the marks that were set before it was compared with measurements. Only its levels passed. The figures are HSE06's, mostly for Si, Ge and GaN, and no gate oxide or silicon nitride was checked.", "levels": "Passed in HSE06 and DD-r²SCAN, and missed in the other two. 55 of 57 were found, and missed by 0.13 eV on average (10% of the gap), and by up to 0.67. DD-r²SCAN's missed by 0.13, HISS's by 0.18 and r²SCAN's by 0.28. Differences within a host missed by 0.14 eV, which is 90% of their mean size, though those over 0.2 eV had the right sign in 93% of pairs. The only three in oxides (Ga₂O₃ and ZnO) were all about 0.4 eV too shallow (34 to 71% of their depth). HSE06's gaps of GaN and AlN are 8% too narrow, and the other hybrids' 5 to 16% too wide. Oxides' gaps may be further off.", "relaxation_energies": "Missed. 20 were too large by 0.17 eV on average (53% of the measured mean), as an offset and not a factor, and the other hybrids' were larger still. In GaN about 0.07 eV of that comes from how the measured ones are defined. Changes within a host were good to 28%, and those over 0.1 eV had the right sign in 96% of pairs. Ten phonon energies were 37% too low, largely as they leave out the ions beyond the cell.", "light": "Missed. All 16 energies were too low, by 0.45 eV on average (17%; DD-r²SCAN's missed by 12% and HISS's by 11%) and by up to 1.3 in ZnO, though changes over 0.2 eV within a host all had the right sign. Ten widths in GaN were within 11% on average, but their order was unreliable.", "cross_sections": "Missed badly. 30 of 44 got a value. The 16 that release under three times their relaxation energy were off by a median factor of 10, and by up to 10⁵. The other 14 were off by a median factor of about 6,000, and by up to 10¹⁰ or more, nearly all too low, as were all 7 at attractive centres.", "barriers": "Missed. The cross-sections' own had a value for only 11, which missed by 0.02 eV on average, or as much as their size. Of the 16 classical barriers on the curves, 8 were under 0.1 eV, and the rest were 0.12 to 2.3 eV. So a high barrier or a small cross-section here doesn't show that the real capture is slow."}, "known_error": "A random sample, of 69 levels of 25 defects, was repeated in HSE06 in a cell about twice as large, at one k-point. In gaps over 2 eV the levels moved by 0.3% of the gap on average, the relaxation energies by 1.5% of their mean and the barriers by 5% of theirs. In narrower gaps those were 1.3%, 7% and 27%, the last mostly in a few cases. Cross-sections typically moved under twofold, but at worst by over 10⁵ (in Ge). By the later, fuller set of those repeats, about one in nine distances between the minima, and one in seven Huang–Rhys factors, moved by 10% or more. Searching 26 crossings in all coordinates changed their barriers by about 20% of their mean, and lowered 5 by over 0.1 eV. In a small cell, VASP's HSE06 repeated 172 sums of the two relaxation energies to 0.3% of their mean in the wider gaps, and to 0.5% in the narrower. In one more it ended in another electronic state, and was 55% higher. A barrier that rests on an extended curve is rough. Searching 61 defects again, with three times the random moves, found a lower state at 7 of their 183 stable charges (4%).", "definitions": "Q is the mass-weighted distance along the straight line from the higher charge's minimum (x = 0) to the lower's (x = 1). A charge's relaxation energy is its energy at the other's structure above its own minimum. Its phonon energy is from the cell's curvature along Q about that minimum, and its Huang–Rhys factor counts the phonons in its relaxation. A barrier on the curves is the least classical energy at which the two states meet, with the carrier at its band's edge. Tunnelling or a crossing off the line can make a real activation energy far lower, and a repulsive centre's field adds to it. Marcus's is (released − λ)²/4λ, for the mean relaxation energy λ, where the two are within twofold. A capture is inverted if it releases more than the final charge's relaxation energy. Light's energies are vertical ones, between the level and that band's edge. They're given where they lie in the gap and both charges keep the carrier on the defect, and don't show that it glows. A width is at half height, for a Gaussian. It takes one vibration along the line for all those in the cell, and so is narrower than they would give wherever soft and stiff ones both take part. A cross-section is for direct capture by many phonons alone, into one final structure, and is the coefficient over √(3kT/m), with the density-of-states mass. It leaves out capture through excited or hydrogen-like states, other vibrations, Auger capture and light, so a real one can be far larger. The carrier is taken to be in its band, though many oxides trap holes by themselves. A host's atom between the sites, with an empty site beside it, has sometimes just swung aside by about 1 Å, with its bonds whole. A small v is a vacancy.", "notes_with_values_in_HSE06_unless_they_name_another_method": ["Some of these results are doubtful; see the notes after them."], "band_gap_eV": {"HSE06": 6.6, "DD-r²SCAN": 8.05, "HISS": 7.43, "r²SCAN": 5.63}, "level_above_valence_band_eV": {"HSE06": 3.93, "DD-r²SCAN": 4.85, "HISS": 4.48, "r²SCAN": 3.3}, "distance_between_the_minima_u½Å": {"HSE06": 7.02, "DD-r²SCAN": 6.85, "HISS": 6.86, "r²SCAN": 7.01}, "longest_move_of_an_atom_Å": {"HSE06": 1.04, "DD-r²SCAN": 1.02, "HISS": 1.02, "r²SCAN": 1.04}, "part_of_each_relaxation_energy_from_ions_beyond_the_cell_eV": 0.24, "states": [{"charge": 0, "net_spin_μB": 1, "structure_in_HSE06": "One P lies on a 4-fold site of Si, with 1 O at 1.69 Å and 3 N at 1.70 to 1.81 Å.", "relaxation_energy_eV": {"HSE06": 2.56, "DD-r²SCAN": 2.67, "HISS": 2.72, "r²SCAN": 2.33}, "phonon_energy_meV": {"HSE06": 57, "DD-r²SCAN": 56, "HISS": 58, "r²SCAN": 55}, "Huang_Rhys_factor": {"HSE06": 42.0, "DD-r²SCAN": 45.0, "HISS": 45.0, "r²SCAN": 40.0}}, {"charge": -1, "net_spin_μB": 0, "structure_in_HSE06": "One P lies between the sites, with 1 O at 1.60 Å and 2 N at 1.75 to 1.77 Å. A 4-fold site of Si is empty, 1.20 Å from the P.", "relaxation_energy_eV": {"HSE06": 2.4, "DD-r²SCAN": 2.76, "HISS": 2.76, "r²SCAN": 2.35}, "phonon_energy_meV": {"HSE06": 41, "DD-r²SCAN": 42, "HISS": 42, "r²SCAN": 41}, "Huang_Rhys_factor": {"HSE06": 54.0, "DD-r²SCAN": 62.0, "HISS": 62.0, "r²SCAN": 53.0}}], "electron_capture": {"reaction": "P_Si(0) + e⁻ → P_Si(-1)", "centre": "neutral", "energy_released_eV": {"HSE06": 2.66, "DD-r²SCAN": 3.2, "HISS": 2.95, "r²SCAN": 2.33}, "barrier_on_the_curves_eV": {"HSE06": 0.07, "HISS": 0.03, "r²SCAN": 0.0}, "Marcus's_barrier_eV": {"HSE06": 0.0, "DD-r²SCAN": 0.02, "HISS": 0.0, "r²SCAN": 0.0}, "emitted_light_eV": {"HSE06": 0.27, "DD-r²SCAN": 0.44, "HISS": 0.19}, "absorbed_light_that_frees_the_carrier_eV": {"HSE06": 5.22, "DD-r²SCAN": 5.87, "HISS": 5.67, "r²SCAN": 4.66}, "direct_multiphonon_cross_section_at_300_K_cm²": {"HSE06": 7.2e-15, "DD-r²SCAN": 1.8e-15, "HISS": 9.6e-15, "r²SCAN": 2.2e-14}, "its_range_among_the_hybrids_in_decades": 0.7, "in_HSE06": {"coupling_eV_per_u½Å": 0.014, "coupling_taken_at": "P_Si(-1)", "Sommerfeld_factor_at_300_K": 1.0, "coefficient_at_300_K_cm³_per_s": 1.3e-07, "cross_section_cm²": {"150 K": 1.1e-14, "450 K": 5.8e-15}, "its_activation_energy_near_300_K_eV": -0.01}}, "hole_capture": {"reaction": "P_Si(-1) + h⁺ → P_Si(0)", "centre": "attractive", "energy_released_eV": {"HSE06": 3.93, "DD-r²SCAN": 4.85, "HISS": 4.48, "r²SCAN": 3.3}, "barrier_rests_on_an_extended_curve_in": "DD-r²SCAN and HISS", "barrier_on_the_curves_eV": {"HSE06": "not found, as the level stops moving"}, "Marcus's_barrier_eV": {"HSE06": 0.21, "DD-r²SCAN": 0.42, "HISS": 0.28, "r²SCAN": 0.1}, "emitted_light_eV": {"HSE06": 1.38, "DD-r²SCAN": 2.17, "HISS": 1.76, "r²SCAN": 0.96}, "its_width_at_0_K_eV": {"HSE06": 0.48, "DD-r²SCAN": 0.54, "HISS": 0.55, "r²SCAN": 0.46}, "absorbed_light_that_frees_the_carrier_eV": {"HSE06": 6.33, "DD-r²SCAN": 7.61, "HISS": 7.24}, "doubts_on_the_cross_section": "An attractive centre often captures much faster through its hydrogen-like states.", "direct_multiphonon_cross_section_at_300_K_cm²": {"DD-r²SCAN": 7.3e-24, "HISS": 4.2e-21, "r²SCAN": 1.2e-17}, "its_range_among_the_hybrids_in_decades": 2.8, "in_HSE06": {"coupling_eV_per_u½Å": 0.0015, "coupling_taken_at": "P_Si(0)", "Sommerfeld_factor_at_300_K": 41.0}}, "agreement_between_methods": {"the_level_lies": {"in the gap's upper half": "HSE06, DD-r²SCAN, HISS and r²SCAN"}, "the_lower_barrier_on_the_curves_is": {"the electron's": "DD-r²SCAN, HISS and r²SCAN"}, "the_electron's_capture_is": {"inverted": "HSE06, DD-r²SCAN and HISS", "not inverted": "r²SCAN"}, "the_hole's_capture_is": {"inverted": "HSE06, DD-r²SCAN, HISS and r²SCAN"}, "range_of_λ_among_the_hybrids_as_percent_of_its_mean": 10}, "atoms_in_HSE06": {"orbital_that_takes_the_carrier": "By Löwdin's projections at x = 0.44 and one k-point, which can make like atoms differ, it has 60% on P1 (mostly p), 12% on N3 (mostly p), 9% on O1 (mostly p) and 5% on N1 (mostly p), and 1% on the half of the atoms that is furthest from the defect.", "bonds_and_near_distances_that_change_most_Å_from_0_to_-1": ["N2–P1 1.732 → 3.008", "Si3–N2 1.756 → 1.614", "Si2–N2 1.754 → 1.616", "O1–P1 1.688 → 1.600", "N1–P1 1.701 → 1.753", "Si1–N4 1.716 → 1.759"], "columns": "atom | place at x = 0, in Å from the defect's middle | move to x = 1, in Å | moments at x = 0 and 1, in μB | Bader charges likewise", "nearest_atoms": ["P1 | 0.00 0.00 0.00 | 0.43 0.88 -0.37 | 0.42 0.00 | 2.79 2.18", "O1 | 1.50 0.14 0.76 | -0.07 -0.23 -0.35 | 0.16 0.00 | -1.59 -1.64", "N1 | -1.01 1.11 0.80 | 0.12 0.12 -0.06 | 0.05 0.00 | -2.30 -2.29", "N2 | -0.46 -1.50 0.74 | -0.13 -0.17 0.12 | 0.01 0.00 | -2.29 -2.31", "N3 | -0.73 -0.33 -1.62 | 0.34 0.25 0.00 | 0.19 0.00 | -2.21 -2.27", "Si1 | -0.19 -1.75 -2.40 | 0.05 0.08 0.14 | 0.03 0.00 | 3.24 3.23", "Si2 | -0.10 -1.71 2.45 | -0.05 -0.07 -0.04 | 0.00 0.00 | 3.23 3.23", "Si3 | -1.42 -2.78 0.02 | -0.03 -0.04 0.09 | 0.00 0.00 | 3.23 3.23", "N4 | -0.52 -1.61 -4.08 | -0.03 0.05 0.11 | 0.01 0.00 | -2.40 -2.39"]}, "curves_in_HSE06": {"columns": "x | Q in u½Å | the cell's energy in eV above its own minimum, of P_Si(0) | of P_Si(-1). Brackets mark a point that the curve leaves out, as one charge's electrons are changing their state there or before it, and a dash one that wasn't obtained.", "points": ["-0.28 | -1.99 | 2.667 | 5.126", "-0.23 | -1.59 | 1.453 | 3.865", "-0.16 | -1.14 | 0.629 | 2.979", "-0.12 | -0.83 | 0.295 | 2.598", "0.00 | 0.00 | 0.000 | 2.154", "0.11 | 0.78 | 0.145 | 2.118", "0.22 | 1.56 | 0.439 | 2.154", "0.33 | 2.34 | 0.760 | 2.072", "0.44 | 3.12 | 1.055 | 1.800", "0.56 | 3.90 | 1.303 | 1.383", "0.67 | 4.68 | 1.511 | 0.903", "0.78 | 5.46 | 1.722 | 0.452", "0.89 | 6.24 | 1.991 | 0.123", "1.00 | 7.02 | 2.316 | 0.000", "1.12 | 7.87 | 2.757 | 0.161", "1.23 | 8.64 | 3.357 | 0.605", "1.35 | 9.48 | (4.270) | 1.393", "1.48 | 10.39 | – | 2.581"]}, "host_crystal": {"primitive_cell_Å": ["0.0000 0.0000 4.8559", "4.4423 2.7505 0.0000", "-4.4423 2.7505 0.0000"], "supercell_matrix": [[-2, 2, 1], [-2, -2, -1], [0, -2, 1]], "nearest_image_Å": 13.5, "means_over_directions_in_r²SCAN": {"optical_permittivity": 3.21, "static_permittivity": 5.98, "mean_longitudinal_optical_phonon_meV": 130}, "masses_of_one_band_and_valley_in_HSE06": {"electron": {"density_of_states": 0.46, "harmonic_mean": 0.46}, "hole": {"density_of_states": 2.3, "harmonic_mean": 2.3}}}, "notes_on_the_results": {"notes_with_values_in_HSE06_unless_they_name_another_method": ["P_Si(0) is never the lowest charge (a negative U), by at least 0.73 eV: +1 and -1 are equal at 4.66 eV from the valence band's edge.", "In P_Si(-1), P has left its site.", "In HSE06 the level stops moving along the line before it reaches the valence band. An excited state, which an extended curve may follow, or other motions could still take it there, so this doesn't show that holes are captured slowly.", "In HSE06 the carrier moves to other atoms on the way to the valence band, and the curves follow it. Its first orbital might still reach the band.", "In HSE06, DD-r²SCAN, HISS and r²SCAN an atom moves by over 0.6 Å, so one straight vibration describes the change only roughly."]}, "run_times": ["HSE06 relaxation and search for lower electronic states in our DFT code, 3 runs (160 atoms): 17 to 31 s each on one H100.", "HSE06 in our DFT code: both charges' relaxations, the points of both curves, and the searches for lower electronic states (160 atoms): 190 s on one H100.", "HSE06 relaxation of the perfect supercell, and band edges in the primitive cell, in our DFT code (160 atoms): 15 s on one H200.", "HSE06 electron–phonon couplings with the band edges in our DFT code (160 atoms): 117 s on one H100.", "DD-r²SCAN in our DFT code: both charges' relaxations, the points of both curves, and the searches for lower electronic states (160 atoms): 278 s on one H100.", "DD-r²SCAN relaxation of the perfect supercell, and band edges in the primitive cell, in our DFT code (160 atoms): 26 s on one H200.", "HISS in our DFT code: both charges' relaxations, the points of both curves, and the searches for lower electronic states (160 atoms): 255 s on one H100.", "HISS relaxation of the perfect supercell, and band edges in the primitive cell, in our DFT code (160 atoms): 36 s on one H200.", "r²SCAN in our DFT code: both charges' relaxations, the points of both curves, and the searches for lower electronic states (160 atoms): 839 s on 32 vCPUs (AMD EPYC 9755).", "r²SCAN relaxation of the perfect supercell, and band edges in the primitive cell, in our DFT code (160 atoms): 18 s on 32 vCPUs (AMD EPYC)."]}